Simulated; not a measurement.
{"formula": "CrZrO4", "space_group": "P2/c", "property": "phonon spectrum", "method": {"name": "harmonic phonons by finite displacements in r²SCAN+U", "program": "The DFT code for the forces and phonopy 4.13 for the interpolation, with our own scripts for the force constants and sums", "known_error": "In our tests of r²SCAN on magnetic insulators, mostly with a U, the highest optical frequency at Γ, without any longitudinal shift, was typically 1% from the measured one and at worst 35% (17 crystals), and the entropy, which lacks the spins' part, up to 22% too low (4)."}, "notes": ["The force constants are from frozen waves at 8 distinct wavevectors, on a superlattice that is at least 9 Å across.", "The LO–TO splitting is from Born charges and ε∞ found by perturbation theory with PBEsol+U, on the crystal as relaxed in PBEsol+U, with a U of 2.8 eV on Cr, so the longitudinal modes and the highest frequency are less sure than the rest.", "On a superlattice under 10 Å across the displacements may be off by 5% or more, since it has few of the long waves on which they rest.", "The sums over the modes are given whether or not the crystal survives to each temperature, and leave out anharmonicity, thermal expansion and the spins' part.", "An instability between the calculated wavevectors could be missed, as could a weak one to a uniform strain.", "The Debye temperature is that of a Debye spectrum with the same mean frequency, and can lie far from the usual one, which rests on the sound waves.", "The dispersion's lines are in the reciprocal axes of the conventional cell, and run from Γ up to the wave that doubles the primitive cell. A point with * is interpolated, which is least sure for the lowest branches, and can make a real mode imaginary. At ζ = 0 the longitudinal modes have their shift for that direction. On a superlattice under 10 Å across, a low mode with * can be off by half or more, as one was in our test of HfVGe.", "Wavevectors q are in the reciprocal axes of the conventional cell.", "The remaining notes are on the crystal's structure and ground state.", "r²SCAN+U can choose the wrong magnetic order, or give one to a crystal that really has none."], "structure": {"cell": {"a": 4.8, "b": 5.145, "c": 5.019, "beta": 97.66}, "sites": [["Cr", "2e", 0, 0.1835, 0.25], ["Zr", "2f", 0.5, 0.7279, 0.25], ["O", "4g", 0.2431, 0.0571, 0.0174], ["O", "4g", 0.2556, 0.4227, 0.4031]], "relaxed_in": "r²SCAN+U (U = 1 eV on Cr)", "starting_structure": "a calculated one from the Alexandria database"}, "values": {"has_imaginary_modes": false, "highest_frequency_cm-1": 796, "optical_frequencies_at_gamma_cm-1": [118, 154, 161, 201, 212, 227, 230, 237, 259, 293, 308, 313, 315, 347, 356, 378, 411, 413, 429, 449, 449, 469, 511, 517, 540, 565, 590, 608, 653, 675, 686, 688, 759], "frequencies_at_zone_boundary_cm-1": {"q = (0, 1/2, 0)": [64, 107, 128, 129, 211, 217, 218, 220, 233, 245, 282, 283, 292, 311, 317, 330, 334, 349, 369, 384, 390, 420, 467, 488, 501, 503, 527, 532, 533, 593, 611, 667, 681, 704, 759, 763], "q = (1/2, 0, 1/2)": [102, 102, 158, 158, 196, 196, 224, 224, 262, 262, 302, 302, 312, 312, 331, 331, 384, 384, 396, 396, 425, 425, 444, 444, 473, 473, 528, 528, 582, 582, 615, 615, 708, 708, 727, 727], "q = (1/2, 1/2, 1/2)": [108, 108, 147, 147, 176, 176, 228, 228, 293, 293, 304, 304, 323, 323, 327, 327, 365, 365, 424, 424, 433, 433, 470, 470, 486, 486, 514, 514, 582, 582, 608, 608, 688, 688, 721, 721], "q = (1/2, 0, 0)": [115, 126, 146, 160, 169, 180, 227, 244, 252, 253, 267, 283, 309, 316, 329, 334, 337, 353, 366, 397, 434, 436, 448, 457, 478, 505, 541, 545, 601, 605, 625, 639, 648, 705, 731, 796], "q = (0, 0, 1/2)": [121, 121, 129, 129, 176, 176, 240, 240, 252, 252, 266, 266, 304, 304, 334, 334, 379, 379, 395, 395, 415, 415, 437, 437, 479, 479, 554, 554, 572, 572, 668, 668, 686, 686, 728, 728], "q = (1/2, 1/2, 0)": [150, 154, 157, 163, 168, 178, 229, 240, 256, 280, 281, 297, 302, 302, 331, 343, 346, 365, 379, 383, 388, 457, 459, 471, 517, 523, 524, 547, 551, 595, 602, 605, 697, 702, 734, 746], "q = (0, 1/2, 1/2)": [153, 153, 160, 160, 208, 208, 238, 238, 253, 253, 273, 273, 293, 293, 321, 321, 376, 376, 390, 390, 436, 436, 456, 456, 487, 487, 529, 529, 539, 539, 630, 630, 690, 690, 755, 755]}, "dispersion_cm-1": {"(ζ, 0, 0)": {"ζ = 0": [0, 0, 0, 118, 154, 201, 201, 216, 227, 237, 259, 292, 293, 313, 315, 347, 355, 378, 411, 413, 420, 432, 449, 449, 469, 511, 517, 551, 590, 608, 653, 675, 686, 688, 722, 759], "ζ = 1/4*": [71, 73, 149, 156, 173, 185, 197, 207, 226, 250, 264, 284, 301, 314, 325, 349, 352, 365, 386, 408, 423, 433, 449, 456, 475, 512, 522, 558, 570, 624, 638, 655, 656, 712, 721, 781], "ζ = 1/2": [115, 126, 146, 160, 169, 180, 227, 244, 252, 253, 267, 283, 309, 316, 329, 334, 337, 353, 366, 397, 434, 436, 448, 457, 478, 505, 541, 545, 601, 605, 625, 639, 648, 705, 731, 796]}, "(0, ζ, 0)": {"ζ = 0": [0, 0, 0, 118, 154, 161, 201, 212, 227, 230, 259, 264, 305, 308, 313, 315, 347, 356, 378, 411, 413, 429, 449, 449, 511, 517, 527, 540, 565, 608, 630, 675, 675, 688, 749, 759], "ζ = 1/4*": [49, 70, 116, 122, 147, 195, 206, 221, 235, 248, 262, 278, 300, 304, 315, 331, 341, 352, 364, 402, 407, 418, 458, 459, 509, 512, 531, 534, 553, 608, 610, 665, 685, 696, 756, 759], "ζ = 1/2": [64, 107, 128, 129, 211, 217, 218, 220, 233, 245, 282, 283, 292, 311, 317, 330, 334, 349, 369, 384, 390, 420, 467, 488, 501, 503, 527, 532, 533, 593, 611, 667, 681, 704, 759, 763]}, "(0, 0, ζ)": {"ζ = 0": [0, 0, 0, 118, 154, 171, 201, 221, 227, 237, 242, 259, 293, 313, 315, 340, 347, 378, 411, 413, 429, 449, 449, 469, 511, 517, 517, 541, 590, 608, 638, 653, 675, 686, 688, 759], "ζ = 1/4*": [66, 74, 140, 143, 157, 171, 184, 227, 235, 254, 264, 267, 272, 322, 335, 336, 358, 378, 391, 414, 422, 442, 442, 450, 495, 498, 530, 556, 575, 589, 649, 674, 678, 687, 697, 751], "ζ = 1/2": [121, 121, 129, 129, 176, 176, 240, 240, 252, 252, 266, 266, 304, 304, 334, 334, 379, 379, 395, 395, 415, 415, 437, 437, 479, 479, 554, 554, 572, 572, 668, 668, 686, 686, 728, 728]}}, "density_of_states": {"bin_width_cm-1": 40, "percent_of_modes": [0, 1, 3, 7, 6, 7, 7, 9, 8, 7, 7, 7, 6, 5, 5, 4, 2, 5, 4, 1]}, "mean_frequency_cm-1": 397, "mean_frequency_by_element_cm-1": {"Cr": 328, "Zr": 208, "O": 462}, "debye_temperature_of_the_mean_frequency_K": 762, "widest_gap_cm-1": 0, "zero_point_energy_meV_per_atom": 73.9, "vibrational_free_energy_meV_per_atom": {"50 K": 74, "100 K": 73, "200 K": 67, "298 K": 54, "600 K": -20, "1000 K": -173}, "vibrational_entropy_J_per_K_mol_atoms": {"50 K": 0.5, "100 K": 2.7, "200 K": 9.3, "298 K": 15.7, "600 K": 30.4, "1000 K": 42.4}, "isochoric_heat_capacity_J_per_K_mol_atoms": {"50 K": 1.4, "100 K": 5.7, "200 K": 13.7, "298 K": 18.2, "600 K": 22.9, "1000 K": 24.1}, "isochoric_specific_heat_at_298_K_J_per_g_K": 0.527, "mean_on_site_force_constant_N_per_m": {"Cr": 402, "Zr": 291, "O": 226}, "rms_displacement_along_one_axis_at_298_K_Å": {"Cr": 0.057, "Zr": 0.059, "O": 0.069}, "rms_displacement_along_one_axis_at_0_K_Å": {"Cr": 0.036, "Zr": 0.033, "O": 0.052}, "rms_displacement_by_axis_at_298_K_Å": {"Cr": {"a": 0.052, "b": 0.054, "c": 0.064}, "Zr": {"a": 0.062, "b": 0.056, "c": 0.058}, "O": {"a": 0.069, "b": 0.068, "c": 0.069}}}, "ground_state": {"method": "r²SCAN+U", "program": "dft", "energy_above_hull_meV_per_atom": 68, "magnetic_order": "antiferromagnetic"}, "notes_on_the_results": {"notes": ["The optical frequencies at Γ are without the shift of the longitudinal modes, which takes none above the highest.", "The zone's boundary is listed only where a wave doubles the cell. The softest mode there has 51% of its kinetic energy on Cr, 36% on Zr and 14% on O, and moves the atoms mostly along c. Cr moves furthest.", "The spectrum has no gap wider than 6 cm⁻¹.", "The forces are those of its calculated antiferromagnetic order at 0 K.", "The remaining notes are on the crystal's structure and ground state.", "In our tests on oxides of tetravalent or pentavalent Cr, so narrow a gap in r²SCAN with a U was typically a quarter of HSE06's. So it may be several times too narrow, though the only one that we could set against measurement was too wide."]}, "run_times": {"this_property": ["r²SCAN+U single point, 85 runs (spin-polarised): from 44 s to 10 min (both of those: 24 atoms, 240 k-points) on 16 vCPUs (Intel Xeon), summing to 4.0 h.", "PBEsol+U single point, 4 runs (24 atoms, spin-polarised): from 15 s (24 k-points, light settings) to 22 s (48 k-points) on 4 vCPUs (Intel Xeon), summing to 71 s.", "PBEsol+U single point, 2 runs (24 atoms, spin-polarised): 15 s (168 k-points) and 26 s (192 k-points) on 16 vCPUs (Intel Xeon).", "PBEsol+U search for the lowest filling of the orbitals, 2 runs (24 atoms, 12 k-points, spin-polarised, light settings): 10 to 74 s each on 4 vCPUs (Intel Xeon).", "PBEsol+U relaxation (24 atoms, 72 k-points, spin-polarised, 7 steps): 21 s on 16 vCPUs (Intel Xeon).", "PBEsol+U single point with band energies, 2 runs (24 atoms, 168 k-points, spin-polarised): 26 s (bands at 29 k-points) and 35 s (bands at 178 k-points) on 16 vCPUs (Intel Xeon).", "PBEsol+U DFPT permittivity and Born charges with their ground state (24 atoms, 168 k-points, further k-points of its own for the field's response, spin-polarised): 3.4 min on 16 vCPUs (Intel Xeon).", "phonopy, phonon spectrum and thermal properties from given force constants (12 atoms): 4 s on 4 vCPUs (AMD EPYC).", "phonopy, phonon density of states from given force constants (12 atoms): 3 s on 4 vCPUs (AMD EPYC).", "phonopy, phonon dispersion from given force constants (12 atoms): 1 s on 4 vCPUs (AMD EPYC).", "Together these used 65 vCPU-hours."]}}